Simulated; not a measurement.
{"title": "Further dissociation, on bare Mo(110): first WF₆ dissociates at its bond to F; then the fragment gives F to the face; and in this step the fragment gives F to the face", "sort": "further dissociation", "process": "Steps of this sort occur in chemical vapour and atomic layer deposition. These molecules and this surface are one of many combinations that were calculated for comparison, and need not be a working process.", "equation": "WF₄* → WF₃* + F*", "notation": "A star marks what is bound to the surface.", "surface": "bare Mo(110), carrying the product of WF₆ → WF₅* + F*, and then of WF₅* → WF₄* + F*. Its W atom is bonded to four Mo of the face's own", "molecules": ["WF₆, tungsten hexafluoride"], "series": [{"series": "on several surfaces: first WF₆ dissociates at its bond to F; then the fragment gives F to the face; and in this step the fragment gives F to the face", "what_changes": "the surface", "here": "bare Mo(110)"}, {"series": "on bare Mo(110): WF₆ loses one F after another, the first as it arrives from the gas", "what_changes": "the number of ligands already lost", "here": 2}], "method": {"slab": "The slab was cut from the bulk crystal, with 4 atomic layers. The lowest 2 are held at the bulk's places. The cell has r²SCAN+rVV10's own lattice constants. For this record DFT relaxed all but the 32 held atoms of the slab's 71 (Mo₆₄WF₆), in a periodic cell of 10.89 by 10.89 Å at 109° (1.12 nm²) that is 22.5 Å high.", "dft": "Plane-wave PAW DFT in our DFT code, with a cutoff of 570 eV (around which the plane waves fade out), a 3×3 mesh of k-points centred on Γ, Gaussian smearing of 0.2 eV and a dipole correction. Structures were converged on r²SCAN+rVV10's own forces, to 0.03 eV/Å unless a doubt says otherwise, by our optimiser, in which a learned potential only chooses the next point. Each energy is then a single point with a search for lower electronic states, magnetic ones included. The values in rev-vdW-DF2 and RPBE are such single points on r²SCAN+rVV10's structures, and not those methods' own minima or saddles. RPBE has no dispersion term, so can put a state that dispersion binds, as it does a large adsorbed molecule, far too high.", "search": "Paths were searched with the potential PET-MAD (PET-MAD-S 1.6, learned from r²SCAN without spin), with D3(BJ) added. From 12 choices of reacting atoms it relaxed 209 poses with the bonds half made, tried to climb from 27 of them to saddles, and drove the bonds from 20 other starts, and found 27 paths, repeats included. The choices were of these sorts: towards a Mo atom bonded to ten Mo and one W; towards a Mo atom bonded to one F and ten Mo; towards a Mo atom bonded to ten Mo; towards a Mo atom bonded to one F, ten Mo and one W. A second learned potential made 147 further searches for saddles. 7 of the lowest paths were then tried in DFT. The record gives one that runs downhill from the gas if there is one, and otherwise the lowest, preferring those without side reactions. Each saddle has a negative curvature in DFT, and was followed down on both sides. A lower path, or another reaction altogether, may exist.", "zero_point_terms": "They are harmonic, from the vibrations of 8 atoms at and around the reacting bonds, with all the others held. Each is for r²SCAN+rVV10's own states, and needn't suit a method whose value is between others.", "warnings": "The optimiser's points go through the program's interface for dynamics, which can warn of a trajectory's energy whenever the search jumps to an unrelated structure. A real change of electronic state at a given structure shows against its single point, and is then listed as a doubt."}, "known_errors": ["This sort of step hasn't been checked against measurements. Where 17 of our saddles' energies from the gas were set against experiments, mostly for small molecules on silicon and metals, r²SCAN+rVV10 was off by 0.38 eV on average (70% of their mean size), and too low in 16. On the same structures the error was 0.30 eV (55%) in rev-vdW-DF2, 0.28 eV (51%) in RPBE.", "In 97 random steps of this kind, searched with one potential, a second search with twice the tries found a path more than 0.1 eV lower, or one with no barrier, in 16, where barriers averaged 0.9 eV. Three slower ones hadn't ended, and neither search can find a mechanism that wasn't among its routes.", "On our structures, mostly of non-metals, VASP's single points repeated 133 of r²SCAN+rVV10's barriers to 0.008 eV on average (1% of their mean size), and 159 reaction energies to 0.012 eV (1%). A finer k-mesh moved such values by under 0.01 eV on average (under 1%), and by 0.17 eV at most.", "Energies are electronic ones, extrapolated to no smearing, with no zero-point, thermal or entropy terms and no spin–orbit coupling. They hold for this slab and coverage, and the slab's size wasn't varied for this case."], "reacting_bonds": {"site_and_mechanism": "towards a Mo atom bonded to one F, ten Mo and one W (as the search began, since a pair that it drew together doesn't meet on the path)", "bonds_to_break": ["W65–F71"], "pairs_that_the_search_drew_together": ["F71–Mo49"]}, "outcome": "One saddle was found on the path.", "values": [{"quantity": "barrier", "definition": "The energy of the saddle less that of the surface before the step.", "eV": {"r²SCAN+rVV10": 0.67, "rev-vdW-DF2": 0.64, "RPBE": 0.73}, "agreement": "The slab's 2 methods with dispersion span 0.03 eV, or 4% of r²SCAN+rVV10's value.", "zero_point_term_to_add_eV": {"r²SCAN+rVV10": -0.02}}, {"quantity": "reverse barrier", "definition": "The energy of the saddle less that of the path's end.", "eV": {"r²SCAN+rVV10": 0.47, "rev-vdW-DF2": 0.38, "RPBE": 0.38}, "agreement": "The slab's 2 methods with dispersion span 0.09 eV, or 19% of r²SCAN+rVV10's value.", "zero_point_term_to_add_eV": {"r²SCAN+rVV10": -0.02}}, {"quantity": "reaction energy", "definition": "The energy of the path's end less that of the surface before the step. It's negative where the step releases energy. The product is the minimum in which this path ends, and may not be the lowest.", "eV": {"r²SCAN+rVV10": 0.21, "rev-vdW-DF2": 0.26, "RPBE": 0.35}, "agreement": "The slab's 2 methods with dispersion agree on the sign, and span 0.05 eV, or 24% of r²SCAN+rVV10's value. RPBE, without dispersion, has the same sign as r²SCAN+rVV10.", "zero_point_term_to_add_eV": {"r²SCAN+rVV10": 0.0}}, {"quantity": "reaction energy to the lowest product found", "definition": "The same equation's energy, to the lowest product of a separate search over sites and conformers, which a learned potential proposed and DFT relaxed. No path to that product was calculated. This case's series take this value. Its route or site, before it relaxed: towards a Mo atom bonded to one F, ten Mo and one W. In it W65 is bonded to F68, F70, F69, Mo52, Mo53, Mo49 and Mo56; F71 is bonded to Mo64, Mo60 and Mo61.", "eV": {"r²SCAN+rVV10": -0.15, "rev-vdW-DF2": -0.1, "RPBE": -0.05}, "agreement": "The slab's 2 methods with dispersion agree on the sign, and span 0.05 eV, or 33% of r²SCAN+rVV10's value. RPBE, without dispersion, has the same sign as r²SCAN+rVV10."}], "rate_constants": {"about": "log₁₀ of rates in s⁻¹ over one saddle at one site, by harmonic transition-state theory. Each takes its method's energies, and r²SCAN+rVV10's quantum vibrations of the atoms that the zero-point terms cover, with those under 50 cm⁻¹ raised to that. The spread is that of the methods with dispersion. It isn't the whole error, since tunnelling, other paths, anharmonic motion and the other atoms' entropy are left out. None is given where a barrier is too low for the theory, or from a molecule that the method binds by under 3kT. They haven't been checked against measurements, and aren't rates of growth or etching.", "tables": [{"of": "From the surface before the step over the saddle.", "rates": [{"celsius": 100, "log10_per_second": {"r²SCAN+rVV10": 3.6, "rev-vdW-DF2": 4.1, "RPBE": 2.9}, "spread_in_decades": 0.5}, {"celsius": 200, "log10_per_second": {"r²SCAN+rVV10": 5.5, "rev-vdW-DF2": 5.9, "RPBE": 5.0}, "spread_in_decades": 0.4}, {"celsius": 300, "log10_per_second": {"r²SCAN+rVV10": 6.8, "rev-vdW-DF2": 7.1, "RPBE": 6.3}, "spread_in_decades": 0.3}, {"celsius": 400, "log10_per_second": {"r²SCAN+rVV10": 7.6, "rev-vdW-DF2": 7.9, "RPBE": 7.2}, "spread_in_decades": 0.3}]}, {"of": "Backwards from the path's end over the saddle.", "rates": [{"celsius": 100, "log10_per_second": {"r²SCAN+rVV10": 6.6, "rev-vdW-DF2": 7.8, "RPBE": 7.8}, "spread_in_decades": 1.2}, {"celsius": 200, "log10_per_second": {"r²SCAN+rVV10": 7.9, "rev-vdW-DF2": 8.9, "RPBE": 8.9}, "spread_in_decades": 1.0}, {"celsius": 300, "log10_per_second": {"r²SCAN+rVV10": 8.8, "rev-vdW-DF2": 9.6, "RPBE": 9.6}, "spread_in_decades": 0.8}, {"celsius": 400, "log10_per_second": {"r²SCAN+rVV10": 9.4, "rev-vdW-DF2": 10.0, "RPBE": 10.1}, "spread_in_decades": 0.6}]}]}, "states": {"about": "All of these are r²SCAN+rVV10's, unless a key names another method. An atom's number is its place in the cell, and a bonded neighbour is any atom within about 1.3 times the sum of the covalent radii, which at a saddle can be a mere contact. Energies count from the surface before the step, with any arriving gas far away. An imaginary wavenumber is from DFT's curvature along a direction that the optimiser's model gave, so its size is a lower limit. A d band's centre is taken from 10 eV below the Fermi level to 5 eV above. The dipole is the whole cell's, and is positive where its positive end is on top.", "in_order": [{"state": "the surface before the step", "is": "a minimum", "energy_eV": 0.0, "lengths_Å": {"W65–F71": 1.99, "F71–Mo49": 3.44}, "bonded_neighbours_Å": {"Mo49": "F70 2.29, 10 Mo at 2.70 to 3.18, W65 3.02", "W65": "F68 1.86, F69 1.96, F70 1.96, F71 1.99, Mo53 2.51, Mo52 2.90, Mo49 3.02, Mo56 3.03", "F71": "W65 1.99, Mo52 2.14"}, "bader_charges_e": {"Mo49": 0.28, "W65": 1.7, "F71": -0.7}, "work_function_eV": 4.88, "d_band_centres_from_the_fermi_level_eV": {"Mo49": -0.42, "W65": -0.48}, "dipole_e_Å": -0.03}, {"state": "the path's start", "is": "a minimum", "energy_eV": 0.0, "lengths_Å": {"W65–F71": 1.99, "F71–Mo49": 3.44}}, {"state": "the saddle", "is": "a saddle", "energy_eV": 0.67, "lengths_Å": {"W65–F71": 2.5, "F71–Mo49": 3.08}, "imaginary_wavenumber_per_cm": 168, "bonded_neighbours_Å": {"Mo49": "F70 2.24, 10 Mo at 2.66 to 3.18, W65 2.96", "W65": "F68 1.88, F70 1.96, F69 2.02, F71 2.50, Mo53 2.48, Mo52 2.72, Mo56 2.91, Mo49 2.96", "F71": "Mo52 2.13, Mo64 2.26, W65 2.50"}, "bader_charges_e": {"Mo49": 0.3, "W65": 1.43, "F71": -0.73}, "work_function_eV": 5.15, "dipole_e_Å": -0.2, "other_bonds_since_the_reactants": "Mo64–F71 formed"}, {"state": "the path's end", "is": "a minimum", "energy_eV": 0.21, "lengths_Å": {"W65–F71": 3.44, "F71–Mo49": 3.66}, "bonded_neighbours_Å": {"Mo49": "F70 2.17, 10 Mo at 2.71 to 3.16, W65 2.93", "W65": "F68 1.89, F70 1.98, F69 1.98, Mo53 2.47, Mo52 2.65, Mo56 2.85, Mo49 2.93", "F71": "Mo64 2.11, Mo52 2.21, Mo63 2.31"}, "bader_charges_e": {"Mo49": 0.34, "W65": 1.33, "F71": -0.73}, "work_function_eV": 5.5, "dipole_e_Å": -0.42, "other_bonds_since_the_reactants": "Mo63–F71 and Mo64–F71 formed, and Mo64–F66 parted"}]}, "structures": {"about": "Positions in Å of the reacting groups and the atoms that hold them, with the vacuum along +z. The slab is periodic in its plane, so two bonded atoms may be printed a cell apart. The minima and saddles are r²SCAN+rVV10's.", "the path's start": "Mo49 3.62 5.15 12.70; Mo52 4.49 2.52 12.60; Mo63 2.79 -0.07 12.58; Mo64 1.74 2.59 12.61; W65 5.60 4.13 14.73; F71 4.45 2.51 14.74", "the saddle": "Mo49 3.63 5.21 12.65; Mo52 4.54 2.47 12.58; Mo63 2.78 -0.10 12.57; Mo64 1.82 2.68 12.73; W65 5.47 4.01 14.63; F71 3.38 2.66 14.36", "the path's end": "Mo49 3.66 5.14 12.70; Mo52 4.55 2.54 12.63; Mo63 2.79 -0.11 12.71; Mo64 1.75 2.67 12.58; W65 5.60 3.99 14.58; F71 3.01 1.79 14.02"}, "run_times": ["search for the lowest product with the learned potential PET-MAD and D3(BJ), 3 runs (71 atoms): 154 to 549 s each on 16 vCPUs (AMD EPYC).", "first guesses at the step's saddles with the learned potential PET-MAD and D3(BJ), 3 runs (71 atoms): 201 to 235 s each on 16 vCPUs (AMD EPYC).", "relaxations with a learned potential, and not DFT, 3 runs (71 atoms): 16 to 56 s each on one shared H100.", "checks of the proposed structures with the learned potential PET-MAD and D3(BJ), 4 runs (71 atoms): 16 to 54 s each on 8 vCPUs (AMD EPYC).", "r²SCAN+rVV10 relaxation in our DFT code, with the learned potential PET-MAD choosing the steps, 14 runs (64 to 71 atoms): 203 to 609 s each on 16 vCPUs (AMD EPYC, Intel Xeon).", "r²SCAN+rVV10 single point in our DFT code, with a search for lower electronic states, 17 runs (64 to 71 atoms): 529 to 1,837 s each on 16 vCPUs (AMD EPYC, Intel Xeon).", "r²SCAN+rVV10 relaxation of a molecule in our DFT code, with the learned potential PET-MAD choosing the steps (7 atoms): 19 s on 8 vCPUs (AMD EPYC).", "r²SCAN+rVV10 single point of a molecule in our DFT code, with a search for lower electronic states (7 atoms): 31 s on 8 vCPUs (AMD EPYC).", "search for the step's paths with the learned potential PET-MAD and D3(BJ) (71 atoms): 2,142 s on 16 vCPUs (Intel Xeon).", "searches for saddles and their ends with a learned potential, and not DFT, 3 runs (71 atoms): 8 to 96 s each on one shared H100.", "turning groups about their bonds, with no energies: 1 s on 4 vCPUs (AMD EPYC).", "r²SCAN+rVV10 search for saddles and their ends in our DFT code, with the learned potential PET-MAD choosing the steps (71 atoms): 12,561 s on 16 vCPUs (Intel Xeon).", "rev-vdW-DF2 single point in our DFT code, with a search for lower electronic states, 2 runs (71 atoms): 278 to 333 s each on 16 vCPUs (AMD EPYC, Intel Xeon).", "RPBE single point in our DFT code, with a search for lower electronic states, 2 runs (71 atoms): 336 to 388 s each on 16 vCPUs (AMD EPYC).", "rev-vdW-DF2 single points on 2 structures in our DFT code, with a search for lower electronic states (71 atoms): 574 s on 16 vCPUs (AMD EPYC).", "RPBE single points on 2 structures in our DFT code, with a search for lower electronic states (71 atoms): 1,385 s on 16 vCPUs (Intel Xeon).", "r²SCAN+rVV10 force constants by finite differences in our DFT code, 3 runs (71 atoms): 1,505 to 3,445 s each on 16 vCPUs (AMD EPYC, Intel Xeon)."]}